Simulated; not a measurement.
{"formula": "Cu2ScInO4", "space_group": "P-3m1", "property": "spin–orbit splittings at the band edges", "method": {"name": "r²SCAN with spin–orbit coupling", "program": "dft", "known_error": "In our tests on 11 semiconductors with no atom heavier than tellurium, r²SCAN's split-off energies were typically 5% under the measured ones (in Carrier and Wei, arXiv:cond-mat/0403409), while its gaps are usually too narrow, and its spin splittings have had only one test against measurement (Sakano et al., arXiv:1205.3005)."}, "notes": ["The bands, and so the gap, were made self-consistent with spin–orbit coupling, with no atom moved.", "The crystal has an inversion, which with time reversal keeps every level twofold, so no band's spins are split.", "Coordinates of k are in the reciprocal axes of the conventional cell.", "The remaining notes are on the crystal's structure and ground state.", "r²SCAN binds monovalent Cu in oxides too weakly against divalent Cu and the metal, by about 0.1 eV for each Cu atom in our test against measurement. So it makes Cu₂O unstable against CuO and Cu, though the real one is stable.", "r²SCAN puts Cu's and Ag's filled d levels too high, so such a compound's gap is typically 0.8 to 1.5 eV too narrow, and can close."], "structure": {"cell": {"a": 3.26, "c": 11.46}, "sites": [["Cu", "2d", "1/3", "2/3", 0.2455], ["Sc", "1a", 0, 0, 0], ["In", "1b", 0, 0, 0.5], ["O", "2d", "1/3", "2/3", 0.0871], ["O", "2d", "1/3", "2/3", 0.4056]], "relaxed_in": "r²SCAN", "starting_structure": "a calculated one from the Open Quantum Materials Database"}, "values": {"r²SCAN_gap_without_the_coupling_eV": 1.05, "r²SCAN_gap_with_the_coupling_eV": 1.05, "valence_top_at": "near k = (0.36, 0.28, 0.5)", "conduction_bottom_at": "Γ", "valence_spin_splitting_meV": 0, "valence_spin_splitting_coefficient_α_eV_Å": 0, "conduction_spin_splitting_meV": 0, "conduction_spin_splitting_coefficient_α_eV_Å": 0}, "ground_state": {"method": "r²SCAN", "program": "dft", "energy_above_hull_meV_per_atom": 19, "magnetic_order": "none"}, "notes_on_the_results": {"notes": ["Without the coupling, neither edge is a threefold level that lies clear of the other bands, so no split-off energy is given."]}, "run_times": {"this_property": ["r²SCAN+SOC single point with band energies (8 atoms, 98 k-points, with a search for the band edges over many further k-points): 8 s on 16 vCPUs (AMD EPYC)."]}}